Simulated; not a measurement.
{"formula": "Rb2MoI2Br4", "space_group": "C2/m", "property": "refractive index and optical absorption", "method": {"name": "r²SCAN+U+rVV10 by independent particles, moved to HSE06's gap, without excitons, local fields, phonons or spin–orbit coupling", "program": "dft", "known_error": "We have no test on magnets, and in our tests on 54 other crystals with direct gaps over 1.2 eV, it missed the refractive index measured below the gap by 3% on average."}, "notes": ["In a magnet one shift for all transitions is crude, and those within an ion's own shell, which colour many such crystals, are missing. If p, d or f levels of I form a band edge, spin–orbit coupling mixes them, which can brighten a weak or forbidden transition, though not one that parity forbids, and can shrink the spread between polarisations.", "Spin–orbit coupling, which is left out, may change the gap and this spectrum.", "The onsets share the error of HSE06's gap. In our one test on a magnet of a 4d or 5d metal HSE06's gap was about 2 eV wider than the measured one, and in 44 magnetic insulators of 3d metals it missed by 0.7 eV on average.", "The remaining notes are on the crystal's structure and ground state.", "r²SCAN+U+rVV10 can choose the wrong magnetic order, or give one to a crystal that really has none."], "caution": "The crystal's structure or ground state is in some doubt; see the notes after the results.", "values": {"refractive_index_at_long_wavelengths": 2.1, "electronic_permittivity": 4.41, "refractive_index_at_589_nm": 2.51, "refractive_index_at_589_nm_by_polarisation": {"perpendicular to the bc plane": 2.2, "along c": 2.55, "along b": 2.76}, "birefringence_at_long_wavelengths": 0.035, "birefringence_at_589_nm": 0.564, "abbe_number": null, "onset_of_direct_absorption_at_1_per_μm_eV": 1.7, "onset_above_band_gap_eV": 0.54, "onset_of_direct_absorption_at_10_per_μm_eV": 2.22, "direct_absorption_at_589_nm_per_μm": 1.7, "efficiency_of_an_ideal_solar_cell_0.5_μm_thick_by_direct_absorption_percent": 18.6}, "structure": {"cell": {"a": 13.573, "b": 7.45, "c": 7.481, "beta": 123.58}, "sites": [["Rb", "4i", 0.2491, 0, 0.7709], ["Mo", "2a", 0, 0, 0], ["I", "4i", 0.2475, 0, 0.277], ["Br", "8j", 0.0123, 0.2411, 0.7724]], "relaxed_in": "r²SCAN+U+rVV10 (U = 2.7 eV on Mo)", "starting_structure": "a calculated one, made by putting other elements into a structure from the Materials Project or the Crystallography Open Database and relaxing it with the learned potential PET-OMat"}, "ground_state": {"method": "r²SCAN+U+rVV10", "program": "dft", "energy_above_hull_meV_per_atom": 74, "magnetic_order": "antiferromagnetic"}, "notes_on_the_results": {"notes": ["Every transition is moved up by 0.53 eV, which makes the least direct gap 1.16 eV, as in HSE06. That is also its band gap.", "The transition across r²SCAN+U+rVV10's least direct gap is forbidden or nearly so: its Kane energy 2|p|²/m is under 0.01 eV. The first transition at that point whose mean Kane energy is 1 eV or more lies 2.39 eV higher.", "Direct absorption that is under 1 per μm, but can still matter in a thick piece, begins at the least direct gap of 1.16 eV.", "Some polarisation reaches 1 per μm at 1.62 eV, and at 3.30 eV all of them do, a spread of 1.68 eV. The first polarisation lies along b and the last at 46° from a, 90° apart. In between, the strongest absorption falls back to 1.9 per μm, at 2.00 eV.", "Up to 8 eV, the mean ε₂, smoothed by 0.1 eV, has 5 peaks, of which the lowest in energy and the most prominent are 2.3 at 2.3 eV, 5.3 at 3.8 eV, 2.9 at 5.8 eV and 2.4 at 6.7 eV.", "Light of 589 nm lies above the direct gap, so the index there is the real part of a complex one, which we haven't tested and which can change fast with the wavelength. The mean index doesn't rise from 656 nm to 486, where it is 2.29 and 1.97, so it has no Abbe number.", "Sunlight (AM1.5G) offers 42.1 mA/cm² above the band gap of 1.16 eV, of which a film 500 nm thick on a mirror, with no reflection at its front, absorbs 23.8. With only the radiative loss of a perfect absorber with that gap, a film's efficiency would be 18.6%.", "The remaining notes are on the crystal's structure and ground state.", "The gap in r²SCAN+U+rVV10 may be too narrow, but a U on Mo or W can also open a gap in a crystal that is really a metal."]}, "run_times": {"this_property": ["HSE06 single point with band energies (18 atoms, 12 k-points, bands at 8 k-points, spin-polarised): 39 s on 16 vCPUs (AMD EPYC).", "r²SCAN+U+rVV10 single point with independent-particle optics (18 atoms, 64 k-points, 212 bands, k·p interpolation between the k-points, spin-polarised): 99 s on 16 vCPUs (Intel Xeon).", "r²SCAN+U+rVV10 single point with independent-particle optics (18 atoms, 64 k-points, 1 k-point for the optics, 41 empty bands, spin-polarised): 60 s on 16 vCPUs (Intel Xeon).", "Together these used 53 vCPU-minutes."]}}